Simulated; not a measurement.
{"formula": "Sm3Si6N11", "space_group": "P4bm", "property": "large polarons", "method": {"name": "r²SCAN, by Fröhlich's model and Feynman's solution of it, from the band masses, the Born charges and the vibrations at Γ", "program": "our DFT code", "known_error": "In our tests on six simple semiconductors and halides, the electrons' coupling lay within 20% of the value that follows from measurements in five (listed by Devreese, arXiv:cond-mat/0004497) and was half of it in CuCl (whose measured phonon we took from memory), and holes, edges of d or f bands and compounds of Pb, Bi or Po weren't tested; none of those tests used our PAW files with 4f in the core."}, "notes": ["With 4f held in the core, the band edges are those of the other electrons, and the real crystal may have a 4f level between them.", "Masses are in electron masses, at the polar phonons' energy from each band edge, and α is the Fröhlich coupling. The model leaves out short-range forces, which can trap a carrier whatever its α.", "The remaining notes are on the crystal's structure and ground state.", "Sm is calculated as trivalent, with its 4f electrons held in the core, so their moment and levels are left out. Its PAW file is pslibrary's, regenerated with an added f projector that was set by agreement with VASP.", "Sm's empty 4f level may really lie below the conduction band, and narrow the gap.", "The gap in r²SCAN is usually too narrow, unless a real 4f level lies inside it."], "structure": {"cell": {"a": 10.004, "c": 4.854}, "sites": [["Sm", "2a", 0, 0, 0], ["Sm", "4c", 0.1821, 0.6821, 0.0159], ["Si", "4c", 0.3819, 0.8819, 0.0605], ["Si", "8d", 0.0793, 0.2088, 0.5494], ["N", "2b", 0.5, 0, 0.0907], ["N", "4c", 0.3472, 0.8472, 0.7134], ["N", "8d", 0.0773, 0.2271, 0.1958], ["N", "8d", 0.0796, 0.8199, 0.6651]], "relaxed_in": "r²SCAN", "starting_structure": "a calculated one from the Materials Project"}, "values": {"electron_frohlich_coupling": null, "electron_polaron_binding_meV": null, "electron_polaron_mass_m_e": null, "hole_frohlich_coupling": 2.38, "hole_polaron_binding_meV": 166, "hole_polaron_mass_m_e": 2.5, "mean_longitudinal_polar_phonon_meV": 68}, "ground_state": {"method": "r²SCAN", "program": "our DFT code", "energy_above_hull_meV_per_atom": 0, "magnetic_order_without_4f_moments": "none"}, "notes_on_the_results": {"notes": ["ε∞ is 4.99 and ε₀ is 13.1, and 1/ε∞ − 1/ε₀, as a mean over directions, is 0.124. The longitudinal polar modes that screen most lie between 27 and 132 meV. One mean stands for them only roughly.", "Electrons, at Z: the conductivity mass is 1.1, and α uses ⟨√m⟩² = 1.1. Summed over the polar modes, α is 2.00, and with a mean phonon of 68 meV the length √(ħ/2mω) is 7.0 Å. The polaron is bound by 139 meV, and its mass is 1.7. None of these numbers for the electrons counts as a value, since in r²SCAN another valley at Γ, or a flat stretch of the band, lies within 0.05 eV of their edge, and the model leaves that out.", "Holes, at Z: the conductivity mass is 1.5, and α uses ⟨√m⟩² = 1.6. Summed over the polar modes, α is 2.38, and with a mean phonon of 68 meV the length √(ħ/2mω) is 5.9 Å. That is only a few atomic spacings, so the model's values are rough, and the carrier may well trap itself and hop. The polaron is bound by 166 meV, and its mass is 2.5."]}, "run_times": {"this_property": ["Our DFT code, r²SCAN DFPT Γ-point phonons, permittivity and Born charges with their ground state (40 atoms, 24 k-points, 96-point k-mesh for the field's response in a reduced basis): 8.6 min on 16 vCPUs (Intel Xeon 6975P-C).", "Our DFT code, r²SCAN single point with band energies (40 atoms, 24 k-points, bands at 49 k-points): 45 s on 16 vCPUs (Intel Xeon).", "Our DFT code, r²SCAN single point with band energies, 2 runs (40 atoms, 24 k-points, bands at 3 k-points): 39 to 42 s each on 4 vCPUs (Intel Xeon).", "Together these used 2.6 vCPU-hours."]}}